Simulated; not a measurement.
{"formula": "FeNi3Zn", "space_group": "C2/m", "property": "magnetic ground state among collinear orders", "method": {"name": "r²SCAN", "program": "dft", "known_error": "On metals of V to Ni other than oxides and halides in our tests, it told rightly whether a magnet has a net moment or is an antiferromagnet in 82 of 96, made strong magnets' net moments 14% too large on average, and gave moments to 13 of 22 that have no magnetic order. Its competing phases and elements may have used any of our builds. Put on one zero, their energies agreed within 0.13 meV per atom in nine of ten, but about one magnetic run in fifty ended in another state."}, "notes": ["The moments are spins alone, and a site's is that within a sphere whose radius is about 0.4 of its atom's shortest bond.", "A label such as Ni1 counts that element's sites, in the structure's order.", "Moments that are too large can reverse the polarisation's sign, as they do in iron.", "r²SCAN puts the magnetic metals Cr, Fe and Co too low in energy beside many of their compounds, so one that has been made can seem unstable, most of all where that element is among its competing phases.", "In our tests r²SCAN made most magnetic metals' net moments too large, a few by over half. A weak moment can be several times too large, and even a large one may not be real."], "caution": "Some of these results are doubtful; see the notes after them.", "values": {"magnetic_order": "ferromagnetic", "kind_of_order_is_decided_in_this_method": true, "net_moment_μB_per_formula_unit": 4.57, "magnetisation_T": 0.95, "site_moments_μB": {"Fe": 3.06, "Ni1": 0.54, "Ni2": 0.57, "Ni3": 0.71, "Zn": -0.03}, "spin_polarisation_at_fermi_level_percent": -46, "list_of_orders": [{"order": "parallel spins", "energy_meV_per_magnetic_atom": 0}, {"order": "spins opposed in none of the Fe–Fe pairs at 2.47 Å, none at 4.26 Å and half at 5.00 Å", "energy_meV_per_magnetic_atom": 12.4}, {"order": "spins opposed in none of the Fe–Fe pairs at 2.47 Å, all at 4.26 Å and none at 5.00 Å", "energy_meV_per_magnetic_atom": 24}, {"order": "spins opposed in none of the Fe–Fe pairs at 2.47 Å, none at 4.26 Å and all at 5.00 Å", "energy_meV_per_magnetic_atom": 27}, {"order": "spins opposed in all of the Fe–Fe pairs at 2.47 Å, none at 4.26 Å and none at 5.00 Å", "energy_meV_per_magnetic_atom": 45}]}, "structure": {"cell": {"a": 12.582, "b": 3.612, "c": 4.994, "beta": 98.17}, "sites": [["Fe", "4i", 0.099, 0, 0.038], ["Ni", "4i", 0.0975, 0, 0.5442], ["Ni", "4i", 0.3016, 0, 0.1493], ["Ni", "4i", 0.4996, 0, 0.254], ["Zn", "4i", 0.2999, 0, 0.6514]], "relaxed_in": "r²SCAN", "starting_structure": "a calculated one from the Alexandria database"}, "ground_state": {"method": "r²SCAN", "program": "dft", "energy_above_hull_meV_per_atom": 65}, "notes_on_the_results": {"notes": ["By their coarse meshes of k-points, the list's energies can be several meV off.", "The polarisation is averaged over about 0.1 eV, and is negative since it favours the minority spin.", "This is the lowest state found from 15 collinear starts. The list's distances and energies, per Fe or Ni atom, are from rougher runs with fewer k-points, on the structure relaxed from parallel spins. With the two compared states relaxed and with the full k-points, the best other state of short period (spins opposed in none of the pairs at 2.47 Å, all at 4.26 Å and none at 5.00 Å) lies 23 meV per Fe or Ni atom higher. An order that turns over less often, as with two layers up and two down, or unevenly, as with one spin in four, lies closer to parallel spins, at +12.7 meV per Fe or Ni atom with the full k-points, but isn't counted as the best other state. The list leaves out further states, from +46 up."]}}